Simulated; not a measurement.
{"formula": "YSiO2N", "space_group": "C2/c", "property": "electric field gradients and quadrupole couplings", "method": {"name": "r²SCAN", "program": "dft", "known_error": "In our tests on 74 crystals, 83 quadrupole couplings of various elements lay typically 10% from the measured ones, and within 25% four times in five, though small ones can be far off."}, "notes": ["The gradients are for atoms at rest. Vzz is the tensor's principal value of largest size. A coupling is the size of eQVzz/h, for the isotope's tabulated quadrupole moment Q (Stone, IAEA, INDC(NDS)-0833, 2021). A site's number counts its element's sites in the structure's order.", "The remaining notes are on the crystal's structure and ground state.", "The gap in r²SCAN is typically 20 to 30% too narrow, by our tests."], "caution": "Some of these results are doubtful; see the notes after them.", "values": {"sites": {"Y1": {"Vzz_1e21_V_per_m2": 13.1, "asymmetry": 0.11}, "Y2": {"Vzz_1e21_V_per_m2": -9.85, "asymmetry": 0.56}, "Y3": {"Vzz_1e21_V_per_m2": 12.8, "asymmetry": 0.18}, "Y4": {"Vzz_1e21_V_per_m2": 9.89, "asymmetry": 0.69}, "Y5": {"Vzz_1e21_V_per_m2": -8.63, "asymmetry": 0.98}, "Si1": {"Vzz_1e21_V_per_m2": 1.62, "asymmetry": 0.75}, "Si2": {"Vzz_1e21_V_per_m2": 1.61, "asymmetry": 0.8}, "Si3": {"Vzz_1e21_V_per_m2": 1.58, "asymmetry": 0.87}, "O1": {"Vzz_1e21_V_per_m2": 3.09, "asymmetry": 0.18, "isotope": "17O", "quadrupole_coupling_size_MHz": 1.91, "highest_NQR_line_MHz": 0.571}, "O2": {"Vzz_1e21_V_per_m2": 3.18, "asymmetry": 0.08, "isotope": "17O", "quadrupole_coupling_size_MHz": 1.97, "highest_NQR_line_MHz": 0.59}, "O3": {"Vzz_1e21_V_per_m2": 3.25, "asymmetry": 0.02, "isotope": "17O", "quadrupole_coupling_size_MHz": 2.01, "highest_NQR_line_MHz": 0.603}, "O4": {"Vzz_1e21_V_per_m2": 3.19, "asymmetry": 0.07, "isotope": "17O", "quadrupole_coupling_size_MHz": 1.97, "highest_NQR_line_MHz": 0.591}, "O5": {"Vzz_1e21_V_per_m2": 3.21, "asymmetry": 0.06, "isotope": "17O", "quadrupole_coupling_size_MHz": 1.99, "highest_NQR_line_MHz": 0.596}, "O6": {"Vzz_1e21_V_per_m2": 3.12, "asymmetry": 0.16, "isotope": "17O", "quadrupole_coupling_size_MHz": 1.93, "highest_NQR_line_MHz": 0.577}, "N1": {"Vzz_1e21_V_per_m2": 1.57, "asymmetry": 0.51, "Vzz_axis": "at 32° to its shortest bond (to Si)", "isotope": "14N", "quadrupole_coupling_size_MHz": 0.774, "highest_NQR_line_MHz": 0.679}, "N2": {"Vzz_1e21_V_per_m2": 1.58, "asymmetry": 0.31, "Vzz_axis": "at 31° to its shortest bond (to Si)", "isotope": "14N", "quadrupole_coupling_size_MHz": 0.781, "highest_NQR_line_MHz": 0.645}, "N3": {"Vzz_1e21_V_per_m2": 1.59, "asymmetry": 0.37, "Vzz_axis": "at 31° to its shortest bond (to Si)", "isotope": "14N", "quadrupole_coupling_size_MHz": 0.788, "highest_NQR_line_MHz": 0.664}}}, "structure": {"cell": {"a": 7.03, "b": 12.197, "c": 18.19, "beta": 90.86}, "sites": [["Y", "4a", 0, 0, 0], ["Y", "4e", 0, 0.0084, 0.25], ["Y", "4e", 0, 0.3186, 0.25], ["Y", "4e", 0, 0.6551, 0.25], ["Y", "8f", 0.0196, 0.3344, 0.5006], ["Si", "8f", 0.0798, 0.1722, 0.6288], ["Si", "8f", 0.205, 0.2106, 0.1211], ["Si", "8f", 0.2161, 0.4562, 0.125], ["O", "8f", 0.1383, 0.1535, 0.1982], ["O", "8f", 0.1435, 0.1555, 0.042], ["O", "8f", 0.1641, 0.4841, 0.7028], ["O", "8f", 0.1663, 0.483, 0.5465], ["O", "8f", 0.1942, 0.1769, 0.708], ["O", "8f", 0.1966, 0.175, 0.5516], ["N", "8f", 0.0421, 0.0524, 0.8732], ["N", "8f", 0.0538, 0.2888, 0.8746], ["N", "8f", 0.0966, 0.3355, 0.123]], "relaxed_in": "r²SCAN", "starting_structure": "a measured one from the Crystallography Open Database"}, "ground_state": {"method": "r²SCAN", "program": "dft", "energy_above_hull_meV_per_atom": 0, "magnetic_order": "none"}, "notes_on_the_results": {"notes": ["By Löwdin's projections, N1's p orbital along the axis of Vzz holds 1.46 electrons, and the two across it 1.57 each on average; N2's p orbital along the axis of Vzz holds 1.46 electrons, and the two across it 1.57 each on average; N3's p orbital along the axis of Vzz holds 1.46 electrons, and the two across it 1.57 each on average. These counts move charge from anions to cations, so they compare only between sites with like neighbours, and to about 0.03 electron. In our tests an imbalance of under 0.2 electron followed the gradient poorly.", "Where the asymmetry is near 1, Vzz's sign and axis say little."]}, "run_times": {"this_property": ["r²SCAN single point with electric field gradients (60 atoms, 48 k-points): 22 s on 16 vCPUs (AMD EPYC).", "r²SCAN single point (60 atoms, 48 k-points): 40 s on 16 vCPUs (AMD EPYC).", "Together these used 17 vCPU-minutes."]}}